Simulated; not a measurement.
{"formula": "Ba3PN", "space_group": "P6_3/mmc", "property": "refractive index and optical absorption", "method": {"name": "r²SCAN+rVV10 by independent particles, moved to HSE06's gap, without excitons, local fields, phonons or spin–orbit coupling", "program": "dft", "known_error": "In our tests on 54 crystals with direct gaps over 1.2 eV, it missed the refractive index measured below the gap by 3% on average, while Abbe numbers were about a quarter too high, and absorption near the edge was often only half the measured."}, "notes": ["The onsets share the error of HSE06's gap. In our tests on 150 semiconductors to which it gave 1 to 4 eV, HSE06 missed the measured gap by 0.3 eV on average, and was up to about 1 eV too narrow in ionic ones."], "caution": "Some of these results are doubtful; see the notes after them.", "structure": {"cell": {"a": 7.184, "c": 6.465}, "sites": [["Ba", "6h", 0.8336, 0.6672, 0.25], ["P", "2c", "1/3", "2/3", 0.25], ["N", "2a", 0, 0, 0]], "relaxed_in": "r²SCAN+rVV10", "starting_structure": "a calculated one from the Alexandria database"}, "values": {"refractive_index_at_long_wavelengths": 2.86, "electronic_permittivity": 8.18, "refractive_index_at_589_nm": 3.5, "refractive_index_at_589_nm_by_polarisation": {"across c": 3.53, "along c": 3.44}, "birefringence_at_long_wavelengths": 0.118, "birefringence_at_589_nm": 0.09, "abbe_number": null, "onset_of_direct_absorption_at_1_per_μm_eV": 1.74, "onset_above_band_gap_eV": 0.24, "onset_of_direct_absorption_at_10_per_μm_eV": 2.12, "direct_absorption_at_589_nm_per_μm": 9.5, "efficiency_of_an_ideal_solar_cell_0.5_μm_thick_by_direct_absorption_percent": 23.7}, "ground_state": {"method": "r²SCAN+rVV10", "program": "dft", "energy_above_hull_meV_per_atom": 14, "magnetic_order": "none"}, "notes_on_the_results": {"notes": ["Every transition is moved up by 0.43 eV, which makes the least direct gap 1.49 eV, as in HSE06. That is also its band gap.", "The transition across r²SCAN+rVV10's least direct gap, at Γ, is forbidden or nearly so: its Kane energy 2|p|²/m is under 0.01 eV. The first transition at that point whose mean Kane energy is 1 eV or more lies 0.22 eV higher.", "Some polarisation reaches 1 per μm at 1.72 eV, and at 1.92 eV all of them do, a spread of 0.19 eV. By axis, it is first reached at 1.72 eV across c and 1.92 eV along c.", "Up to 8 eV, the mean ε₂, smoothed, has peaks of 12 at 4.2 eV and 11 at 4.9 eV.", "Light of 589 nm lies above the direct gap, so the index there is the real part of a complex one, which we haven't tested and which can change fast with the wavelength. The mean index rises by 0.0395 from 656 to 486 nm, for an Abbe number of 63.3, which doesn't count, since the crystal absorbs at or near those wavelengths.", "Sunlight (AM1.5G) offers 29.2 mA/cm² above the band gap of 1.49 eV, of which a film 500 nm thick on a mirror, with no reflection at its front, absorbs 21.7. With only the radiative loss of a perfect absorber with that gap, a film's efficiency would be 23.7%.", "The remaining notes are on the crystal's structure and ground state.", "The crystal lies 14 meV per atom above another structure of this formula, one from our own calculations in space group P2_1/c.", "At its size, the gap in r²SCAN+rVV10 is typically 20 to 40% too narrow, by our tests, and can be under half the real one."]}, "run_times": {"this_property": ["HSE06 single point with band energies (10 atoms, 80 k-points, bands at 3 k-points): 21 s on 16 vCPUs (AMD EPYC).", "r²SCAN+rVV10 single point with independent-particle optics, 2 runs (10 atoms, 80 k-points): 15 s (1 k-point for the optics, 47 empty bands) and 4.7 min (82 empty bands) on 4 vCPUs (AMD EPYC).", "Together these used 25 vCPU-minutes."]}}